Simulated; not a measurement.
{"material": "amorphous Ge₃₇Sb₂₉Se₂₆S₈", "family": "selector and phase-change alloys", "design": {"base": "Ge", "second": "S", "second_percent": 8, "third": "Sb", "third_percent": 29, "fourth": "Se", "fourth_percent": 26}, "nominal_atomic_percent": {"Ge": 37.0, "S": 8.0, "Sb": 29.0, "Se": 26.0}, "method": "One cell of this glass, which learned potentials quenched from the melt and DFT then relaxed. One cell's values scatter about the glass's. The melts were cooled under a load, which was chosen to bring six trial glasses near their measured densities. So fast a quench leaves more disorder than a real glass has, and the composition may really crystallise or unmix. The cells were relaxed in r²SCAN+rVV10 at one k-point, without spin, first by VASP and then more tightly by our DFT code, which moved this cell's atoms by up to 0.14 Å. The density, the neighbours, the spectrum and HSE06's levels are our DFT code's, of the cells as it left them. The moduli, the formation energy and any dielectric constant are VASP's, of the cells as VASP had left them. A cell counts as relaxed if no force is over 0.15 eV/Å. A learned potential proposes how the ions follow a strain or a field, and directions in which it slides are pinned. That can leave one cell's modulus a fifth too high. The moduli are Voigt's averages, an upper bound. Neighbours are counted within 0.4 Å of the sum of their covalent radii but not across four-membered rings, and their means are over the atoms. The mean bond length averages each kind of bond's median. The formation energy is from the elements' crystals and molecules, whose runs had their own cutoff and k-meshes, with no correction. The electrons' responses are plain r²SCAN's. The spectrum is our DFT code's, of independent electrons on a 2×2×2 mesh, with the empty bands raised by HSE06's shift. Tauc's line is fitted where α is 100,000 to 400,000 per cm. The index is at 1550 nm, from that spectrum alone. The index leaves out the defects' absorption, below the Tauc gap or under 0.25 eV in r²SCAN. A nearly gapless cell's index can be a fifth from the others'. In plain r²SCAN this cell's gap is 0.29 eV at Γ, but 0.08 eV on the spectrum's mesh, so a gap at Γ overstates its band gap.", "check_against_measurements": {"summary": "Against measurements on chalcogenide films and glasses, this method's mean error, and its root-mean-square error in a change, were: density 3% low and 4% (32 cases, and 1 with no value); Young's modulus 14% low and 20% (32 cases); index 7% high and 11% (18 cases); dielectric constant κ 4% high and 24% (8 cases, and 2 with no value); Tauc gap 22% low and 29% (27 cases). Over amorphous materials of all sorts, they were 1% high and 2% for 50 bond lengths, and 1% high and 13% for 53 coordination numbers. Between like materials the Tauc gap did no better than predicting no change. There were too few cases to judge dielectric constant κ. No formation energy or thermal conductivity was compared. The check didn't have our DFT code's relaxation, spectra and levels, so the errors with those are untested.", "properties": {"density": {"bar": "met", "least_change_taken_as_resolved": "10%"}, "Young's modulus": {"bar": "missed, with an error in a change of 20%, against a bar of 13% and 44% for predicting no change", "least_change_taken_as_resolved": "22%"}, "refractive index": {"bar": "missed, with an error in a change of 11%, against a bar of 3.5% and 22% for predicting no change", "least_change_taken_as_resolved": "13%"}, "mean bond length": {"bar": "missed, with an error in a change of 2.7% among films, against a bar of 2% and 22% for predicting no change", "least_change_taken_as_resolved": "4%"}, "mean coordination number": {"bar": "missed, with an error in a change of 13% (15% among films), against a bar of 10% and 69% for predicting no change", "least_change_taken_as_resolved": "17%"}}, "failed": {"Tauc gap, between like materials": "an error in a change of 29%, against a bar of 9% and 24% for predicting no change"}}, "atoms_in_the_cell": {"Ge": 38, "S": 8, "Sb": 30, "Se": 27}, "density_g_per_cm3": 5.098, "youngs_modulus_gpa": null, "mean_coordination": 3.126, "mean_bond_length_angstrom": 2.575, "formation_energy_ev_per_atom": -0.015, "refractive_index": 4.325, "tauc_gap_ev": 0.52, "bulk_modulus_gpa": null, "shear_modulus_gpa": null, "hse06_gap_between_levels_at_gamma_ev": 0.407, "failures": ["It gave no response to a field. The electrons didn't reach self-consistency."], "structure_from_the_learned_potential": {"cubic_cell_side_angstrom": 14.21, "positions_angstrom": {"Ge": [[8.332, 13.184, 13.666], [8.608, 3.543, 5.371], [7.828, 8.19, 1.042], [11.593, 6.742, 0.236], [7.245, 1.564, 9.184], [7.214, 14.149, 7.311], [0.617, 10.854, 6.769], [3.82, 2.028, 0.346], [13.614, 14.015, 7.355], [6.212, 5.205, 8.152], [6.135, 13.813, 10.452], [4.254, 9.682, 6.362], [3.049, 7.5, 9.024], [1.757, 7.051, 6.887], [13.438, 13.198, 4.051], [9.657, 1.014, 13.984], [3.581, 11.002, 10.704], [13.904, 11.363, 2.314], [6.811, 5.367, 13.632], [13.568, 8.252, 14.142], [8.723, 3.27, 7.835], [1.019, 4.842, 5.882], [5.066, 10.763, 13.958], [10.032, 9.122, 11.552], [10.97, 6.458, 2.569], [6.881, 10.437, 1.438], [6.144, 14.097, 12.951], [8.371, 7.043, 5.164], [8.558, 6.529, 2.733], [0.298, 8.672, 11.846], [6.705, 12.161, 4.48], [9.494, 7.649, 13.444], [13.882, 12.186, 12.54], [5.24, 1.548, 4.994], [11.585, 8.249, 4.093], [3.28, 13.187, 6.296], [3.079, 3.984, 12.141], [1.602, 10.709, 12.234]], "S": [[8.332, 5.16, 8.992], [8.488, 6.018, 12.285], [10.116, 9.944, 3.7], [11.645, 0.34, 4.076], [2.425, 11.03, 5.399], [6.074, 1.789, 0.033], [3.117, 9.799, 8.727], [3.013, 3.892, 5.967]], "Sb": [[13.395, 5.793, 8.7], [14.117, 9.187, 3.88], [13.447, 4.338, 12.131], [0.627, 3.255, 1.242], [9.141, 2.027, 2.144], [7.813, 11.655, 9.759], [12.399, 12.105, 10.302], [10.86, 6.959, 6.375], [9.783, 11.767, 11.86], [12.011, 2.212, 2.426], [0.842, 1.825, 9.109], [0.151, 5.214, 3.377], [12.415, 10.787, 0.134], [10.374, 9.551, 7.567], [4.012, 3.617, 3.728], [12.379, 9.152, 10.209], [12.921, 1.694, 11.067], [1.713, 4.526, 9.749], [1.163, 7.575, 1.844], [6.448, 5.238, 5.511], [5.005, 3.071, 9.309], [8.405, 9.746, 5.441], [2.39, 1.361, 2.539], [7.308, 4.287, 1.865], [2.589, 9.941, 0.376], [9.597, 0.849, 10.4], [11.721, 4.485, 4.199], [13.402, 3.362, 7.196], [8.43, 8.686, 9.442], [14.195, 0.535, 13.356]], "Se": [[8.267, 12.373, 1.69], [10.756, 2.27, 8.552], [2.971, 1.549, 12.361], [5.428, 7.327, 8.955], [0.845, 12.351, 8.6], [4.267, 13.01, 13.872], [14.181, 8.643, 7.354], [0.892, 0.243, 5.32], [3.899, 13.213, 9.85], [1.928, 12.017, 1.757], [9.248, 12.888, 7.922], [5.478, 10.266, 3.366], [3.128, 4.459, 0.352], [7.647, 1.105, 5.125], [4.524, 13.673, 4.026], [11.798, 14.17, 0.197], [11.717, 5.508, 10.609], [5.373, 4.656, 11.743], [12.732, 11.728, 5.866], [4.43, 1.382, 7.248], [3.379, 7.625, 5.307], [5.861, 12.128, 6.925], [9.342, 2.61, 12.279], [5.56, 10.06, 11.689], [5.739, 7.36, 0.225], [2.16, 7.195, 11.27], [11.659, 4.386, 14.065]]}}, "structure_relaxed_by_dft": {"cubic_cell_side_angstrom": 14.206, "positions_angstrom": {"Ge": [[8.131, 13.17, 13.497], [8.506, 3.566, 5.34], [7.842, 8.175, 0.958], [11.658, 6.655, 0.246], [7.275, 1.409, 9.168], [7.174, 14.064, 7.215], [0.539, 10.881, 6.788], [3.72, 2.09, 0.669], [13.58, 14.104, 7.625], [6.136, 5.137, 8.211], [6.241, 13.711, 10.626], [4.135, 9.82, 6.136], [3.2, 7.662, 8.971], [1.891, 7.058, 6.928], [13.268, 13.145, 4.152], [9.556, 0.967, 13.863], [3.613, 11.208, 10.611], [13.859, 11.392, 2.358], [7.001, 5.327, 13.571], [13.561, 8.246, 14.091], [8.655, 3.14, 7.792], [0.993, 4.918, 5.964], [5.105, 10.86, 13.869], [10.043, 9.136, 11.506], [10.995, 6.391, 2.562], [6.891, 10.434, 1.361], [6.018, 0.307, 13.094], [8.309, 7.024, 5.106], [8.577, 6.563, 2.685], [0.25, 8.713, 11.809], [7.037, 11.981, 4.529], [9.59, 7.649, 13.415], [13.824, 12.077, 12.596], [5.156, 1.598, 4.968], [11.617, 8.224, 4.034], [2.993, 13.333, 6.142], [3.395, 4.189, 12.299], [1.619, 10.715, 12.18]], "S": [[8.262, 5.025, 8.988], [8.614, 6.032, 12.207], [10.126, 9.912, 3.594], [11.443, 0.22, 4.036], [2.236, 11.151, 5.303], [5.835, 1.514, 0.999], [3.39, 9.889, 8.579], [2.897, 3.774, 6.159]], "Sb": [[13.241, 5.873, 8.721], [14.157, 9.177, 3.854], [13.713, 4.219, 12.12], [0.861, 3.854, 1.093], [9.064, 2.01, 2.057], [7.861, 11.578, 9.504], [12.385, 12.048, 10.315], [10.826, 6.926, 6.279], [9.714, 11.784, 11.701], [11.93, 2.083, 2.351], [0.931, 1.754, 9.045], [0.157, 5.384, 3.441], [12.333, 10.719, 0.224], [10.448, 9.483, 7.511], [3.823, 3.737, 3.893], [12.371, 9.122, 10.182], [13.063, 1.582, 11.044], [1.472, 4.751, 9.755], [1.262, 7.751, 1.724], [6.351, 5.245, 5.537], [5.051, 2.94, 9.276], [8.484, 9.751, 5.404], [2.04, 1.629, 2.654], [7.356, 4.344, 1.843], [2.598, 10.059, 0.392], [9.723, 0.785, 10.252], [11.741, 4.362, 4.138], [13.399, 3.42, 7.275], [8.449, 8.676, 9.371], [14.088, 0.395, 13.461]], "Se": [[8.499, 12.185, 1.454], [10.807, 2.302, 8.451], [2.933, 1.732, 12.643], [5.331, 6.905, 9.658], [0.826, 12.263, 8.685], [4.158, 13.0, 13.588], [0.074, 8.642, 7.346], [0.671, 0.293, 5.448], [4.084, 13.433, 9.726], [1.837, 12.153, 1.706], [9.302, 12.832, 7.655], [5.566, 10.352, 3.354], [3.427, 4.606, 0.66], [7.553, 1.096, 5.022], [4.19, 13.873, 3.955], [11.647, 13.999, 0.104], [11.822, 5.472, 10.829], [5.837, 3.775, 12.195], [12.616, 11.555, 5.878], [4.476, 1.304, 7.242], [3.344, 7.663, 5.172], [5.795, 12.097, 6.703], [9.455, 2.557, 12.14], [5.476, 10.001, 11.678], [5.794, 7.284, 0.024], [2.05, 7.181, 11.101], [11.738, 4.318, 14.054]]}}, "structure_as_vasp_had_left_it": {"cubic_cell_side_angstrom": 14.207, "positions_angstrom": {"Ge": [[8.14, 13.165, 13.51], [8.535, 3.607, 5.349], [7.829, 8.179, 0.95], [11.641, 6.662, 0.252], [7.283, 1.419, 9.182], [7.166, 14.075, 7.219], [0.574, 10.876, 6.788], [3.724, 2.085, 0.648], [13.599, 14.109, 7.599], [6.132, 5.146, 8.216], [6.244, 13.704, 10.614], [4.172, 9.781, 6.157], [3.203, 7.655, 8.992], [1.902, 7.044, 6.942], [13.296, 13.152, 4.152], [9.57, 0.958, 13.885], [3.609, 11.206, 10.62], [13.866, 11.395, 2.354], [6.981, 5.336, 13.565], [13.552, 8.247, 14.102], [8.662, 3.148, 7.798], [0.993, 4.915, 5.952], [5.098, 10.856, 13.865], [10.029, 9.137, 11.488], [10.977, 6.402, 2.573], [6.876, 10.431, 1.359], [6.033, 0.298, 13.082], [8.281, 7.082, 5.112], [8.555, 6.581, 2.693], [0.235, 8.704, 11.809], [6.93, 12.052, 4.485], [9.577, 7.655, 13.406], [13.838, 12.089, 12.594], [5.203, 1.6, 4.943], [11.606, 8.241, 4.043], [3.095, 13.298, 6.159], [3.36, 4.193, 12.287], [1.619, 10.703, 12.186]], "S": [[8.263, 5.039, 8.993], [8.594, 6.037, 12.195], [10.131, 9.94, 3.581], [11.459, 0.222, 4.057], [2.289, 11.125, 5.311], [5.847, 1.527, 0.98], [3.383, 9.884, 8.6], [2.882, 3.735, 6.144]], "Sb": [[13.21, 5.879, 8.707], [14.155, 9.185, 3.869], [13.703, 4.229, 12.118], [0.845, 3.787, 1.113], [9.055, 2.009, 2.075], [7.882, 11.595, 9.516], [12.403, 12.056, 10.301], [10.795, 6.954, 6.291], [9.743, 11.794, 11.717], [11.93, 2.092, 2.377], [0.94, 1.756, 9.042], [0.126, 5.362, 3.427], [12.327, 10.734, 0.22], [10.427, 9.533, 7.496], [3.831, 3.728, 3.883], [12.366, 9.123, 10.161], [13.062, 1.582, 11.041], [1.45, 4.748, 9.731], [1.25, 7.72, 1.748], [6.348, 5.26, 5.533], [5.051, 2.947, 9.292], [8.463, 9.827, 5.376], [2.065, 1.588, 2.647], [7.343, 4.349, 1.839], [2.604, 10.033, 0.396], [9.723, 0.782, 10.273], [11.694, 4.371, 4.177], [13.388, 3.414, 7.256], [8.421, 8.689, 9.346], [14.116, 0.412, 13.461]], "Se": [[8.479, 12.187, 1.476], [10.813, 2.305, 8.469], [2.932, 1.721, 12.622], [5.324, 6.888, 9.696], [0.837, 12.266, 8.687], [4.163, 13.004, 13.582], [0.083, 8.637, 7.347], [0.719, 0.275, 5.437], [4.08, 13.426, 9.716], [1.85, 12.141, 1.7], [9.311, 12.838, 7.657], [5.533, 10.321, 3.347], [3.401, 4.602, 0.652], [7.603, 1.117, 5.024], [4.291, 13.831, 3.953], [11.68, 14.022, 0.148], [11.799, 5.469, 10.824], [5.81, 3.782, 12.188], [12.647, 11.551, 5.874], [4.517, 1.314, 7.22], [3.357, 7.632, 5.177], [5.791, 12.067, 6.732], [9.452, 2.555, 12.167], [5.475, 9.995, 11.672], [5.772, 7.291, 0.022], [2.039, 7.167, 11.109], [11.734, 4.325, 14.059]]}}, "notes_on_the_results": {"why_null": "Values of youngs_modulus_gpa, bulk_modulus_gpa and shear_modulus_gpa that aren't known to be sound are left out."}, "run_times": ["melt and quench on a learned NEP in LAMMPS, and an anneal on PET-MAD-S 1.6, 6 runs (97 to 103 atoms): 1,016 to 1,079 s each on 4 vCPUs (AMD EPYC).", "r²SCAN+rVV10 relaxation in our DFT code, 6 runs (97 to 103 atoms): 100 to 353 s each on 8 vCPUs (AMD EPYC).", "r²SCAN optical spectrum and HSE06 levels in our DFT code, 6 runs (97 to 103 atoms): 82 to 325 s each on 16 vCPUs (AMD EPYC, Intel Xeon)."]}